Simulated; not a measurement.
{"formula": "C10H8Br2CdN2", "space_group": "C2/c", "property": "relaxed structure and formation energy", "method": {"name": "r²SCAN+rVV10", "program": "dft", "known_error": "On molecular and organic crystals with hydrogen in our tests, none with a Hubbard U, it put 14 formation energies 0.1 eV per atom below their measured enthalpies, and made volumes 5% too small, on average. Its competing phases and elements may have used any of our builds. Put on one zero, their energies agreed within 0.13 meV per atom in nine of ten, but about one magnetic run in fifty ended in another state."}, "notes": ["The hull is built from a list of measured and predicted phases of these elements, in the same method. Most of those were relaxed by a learned potential and then loosely by DFT, which in a few left the potential's cell as it was.", "The formation energy leaves out zero-point energy, which matters with so much hydrogen.", "An organic compound can lie far above the hull and still keep, since its bonds change only over high barriers.", "The groups are judged by their atoms' distances, and leave out bonds to metals.", "A label such as H1 counts that element's sites, in the structure's order.", "The formation energy is relative to N₂ molecules, H₂ molecules, hcp Cd, graphite and solid Br₂.", "Our list of phases has no other structure of this formula, so none was compared.", "The gap in r²SCAN+rVV10 is typically 20 to 30% too narrow, by our tests."], "structure": {"cell": {"a": 16.787, "b": 9.587, "c": 7.203, "beta": 106.9}, "sites": [["N", "8f", 0.0736, 0.2098, 0.3925], ["H", "8f", 0.0601, 0.138, 0.828], ["H", "8f", 0.1703, 0.3192, 0.5739], ["H", "8f", 0.1997, 0.126, 0.0594], ["H", "8f", 0.2584, 0.1068, 0.6884], ["Cd", "4e", 0, 0.4099, 0.25], ["C", "8f", 0.0416, 0.0856, 0.3224], ["C", "8f", 0.0857, 0.0375, 0.8831], ["C", "8f", 0.149, 0.2157, 0.5211], ["C", "8f", 0.1645, 0.0309, 0.0137], ["C", "8f", 0.1973, 0.098, 0.5843], ["Br", "8f", 0.1019, 0.4068, 0.9912]], "relaxed_in": "r²SCAN+rVV10", "before_relaxation": {"source": "a measured one from the Crystallography Open Database", "space_group": "C2/c", "cell": {"a": 17.227, "b": 9.618, "c": 7.362, "beta": 108.73}, "sites": [["N", "8f", 0.0725, 0.2152, 0.3909], ["H", "8f", 0.0629, 0.1156, 0.8408], ["H", "8f", 0.1682, 0.3059, 0.5712], ["H", "8f", 0.191, 0.1046, 0.0623], ["H", "8f", 0.2468, 0.1109, 0.6784], ["Cd", "4e", 0, 0.4141, 0.25], ["C", "8f", 0.0411, 0.0904, 0.3227], ["C", "8f", 0.0853, 0.0298, 0.8877], ["C", "8f", 0.1472, 0.2196, 0.5224], ["C", "8f", 0.1614, 0.0235, 0.0195], ["C", "8f", 0.1946, 0.1037, 0.5895], ["Br", "8f", 0.0985, 0.4068, 0.9964]]}}, "values": {"formation_energy_eV_per_atom": -0.14, "energy_above_hull_meV_per_atom": 190, "cohesive_energy_eV_per_atom": 4.91, "band_gap_eV": 2.77, "gap_is_direct": false, "least_direct_gap_eV": 2.79, "density_g_per_cm3": 2.57, "volume_Å3_per_atom": 12.06, "magnetic_order": "none", "covalent_groups_of_non_metals_per_formula_unit": {"C10H8N2": 1}, "dimensions_of_bonding": 1, "is_polar": false, "nearest_neighbours_Å": {"H–C": 1.08, "N–C": 1.33, "N–Cd": 2.35, "Cd–Br": 2.7}, "neighbours": {"N": "2 C at 1.33 and 1.34 Å (120° apart) and 1 Cd at 2.35 Å", "H1, H2, H3 and H4": "1 C at 1.08 to 1.09 Å", "Cd": "2 N at 2.35 Å (71° apart) and 4 Br (2 at 2.70 and 2 at 2.87 Å) [CdN₂Br₄ octahedron, angles 71 to 99°]", "C1": "1 N at 1.34 Å and 2 C at 1.39 and 1.48 Å", "C2, C4 and C5": "1 H at 1.08 Å and 2 C at 1.38 to 1.39 Å (C–C–C 118 to 119°)", "C3": "1 H at 1.09 Å, 1 N at 1.33 Å and 1 C at 1.39 Å (N–C–C 123°)", "Br": "2 Cd at 2.70 and 2.87 Å (91° apart)"}, "shortest_distances_of_other_pairs_Å": {"Cd–C": 3.2, "Cd–Cd": 3.99}, "lowest_mixture_of_other_formulas": [{"formula": "Cd(NH3)2Br2", "space_group": "C2/m", "share_of_atoms": 0.478, "formation_energy_eV_per_atom": -0.63, "structure_is_by_analogy": true}, {"formula": "C", "share_of_atoms": 0.413}, {"formula": "CH4", "space_group": "I-43m", "share_of_atoms": 0.109, "formation_energy_eV_per_atom": -0.258, "structure_is_from": "the Materials Project"}], "energy_above_that_mixture_meV_per_atom": 190}, "measured": ["Measured at 294 K: a = 17.227 Å, b = 9.618 Å, c = 7.362 Å and β = 108.73° (Acta Crystallographica E, 2006; COD 2208149). The relaxed volume is 4.0% smaller. In the measured cell, the relaxed fractional coordinates put every atom but H within 0.11 Å of its measured place, and every H within 0.26 Å. A measured place of H is often rough, above all where it was found with X-rays, which hardly see H and put it too near the atom that it is bonded to.", "Measured: volume 12.56 Å³/atom (294 K, diffraction)."], "notes_on_the_results": {"notes": ["DFT reaches this structure both by itself and after a learned potential has taken the relaxation's first steps. No distortion of lower symmetry was looked for, except any that an order of spins or orbitals brings, so the crystal may be unstable against one.", "Through its 2 N and 4 Br, Cd shares edges with 2 Cd. That count leaves out C.", "The strongest bonds, judged by their lengths, form chains, and the shortest contact between those is H–H at 2.61 Å. Between atoms other than H it is C–C at 3.29 Å.", "No moments survive from a start with parallel spins.", "The band gap is indirect, from a point near k = (0.92, 0.28, −0.17) to the zone-boundary point k = (1, 0, 0). At their nearest, the two edges' k-points lie 0.25 Å⁻¹ apart. The least direct gap lies at the zone-boundary point k = (1, 0, 0). Here k is in the reciprocal axes of the conventional cell."]}, "run_times": {"relaxation_and_ground_state": ["The learned potential PET-MAD, first guess at the structure, which DFT may not use (46 atoms): 18 s on 4 vCPUs (Intel Xeon).", "r²SCAN+rVV10 single point, 2 runs (46 atoms, 24 k-points, spin-polarised): 13 s each on 16 vCPUs (AMD EPYC).", "r²SCAN+rVV10 relaxation, 3 runs (46 atoms): from 16 s (12 k-points, 9 steps) to 26 s (24 k-points, 11 steps) on 16 vCPUs (AMD EPYC), summing to 58 s.", "r²SCAN+rVV10 single point with band energies, 2 runs (46 atoms, 24 k-points): 12 s (bands at 20 k-points) and 19 s (bands at 66 k-points) on 16 vCPUs (AMD EPYC).", "Together these used 32 vCPU-minutes."]}}